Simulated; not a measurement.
{"formula": "Tl3Fe2S4", "space_group": "Pnma", "property": "magnetic ordering temperature, exchange couplings and magnons", "method": {"name": "r²SCAN linear response, with a classical Monte Carlo", "program": "The DFT code and UppASD 6.0.2"}, "notes": ["The spins are turned slightly, with all the electrons free to relax, and the energy is mapped on E = −Σ J e·e over pairs of unit vectors, so a positive J favours parallel spins.", "The magnons are from linear spin-wave theory without anisotropy.", "The Curie–Weiss temperature is much rougher than an ordering temperature, and can have the wrong sign where couplings compete.", "A coupling's neighbours are the number of such pairs that an atom of its first site has, on average.", "With the same couplings, quantum spins S would have mean-field and Curie–Weiss temperatures (S + 1)/S times as large as these classical ones.", "An element's sites are numbered as they come in the structure.", "The values leave out spin–orbit coupling.", "The remaining notes are on the crystal's structure and ground state.", "r²SCAN can choose the wrong magnetic order, or give one to a crystal that really has none."], "caution": "The crystal's structure or ground state is in some doubt; see the notes after the results.", "values": {"neel_temperature_K": 137, "mean_field_temperature_K": 979, "curie_weiss_temperature_K": -517, "model_keeps_the_order": true, "magnon_bandwidth_meV": 125, "fastest_magnon_speed_km_per_s": 40, "slowest_magnon_speed_km_per_s": 8.8, "mean_spins_with_what_they_induce_μB": {"Fe": 4.15}, "chief_couplings": [{"pair": "Fe–Fe", "distance_Å": 2.64, "neighbours": 1, "spins": "parallel", "J_meV": 64.0}, {"pair": "Fe–Fe", "distance_Å": 2.85, "neighbours": 1, "spins": "opposed", "J_meV": -185.9}, {"pair": "Fe–Fe", "distance_Å": 7.06, "neighbours": 2, "spins": "opposed", "J_meV": -0.9}]}, "measured": ["Measured: Néel temperature 90 K (orthorhombic, Moessbauer spectroscopy)."], "structure": {"cell": {"a": 7.501, "b": 10.728, "c": 11.252}, "sites": [["Tl", "4c", 0.0948, 0.25, 0.2235], ["Tl", "8d", 0.0376, 0.0799, 0.8627], ["Fe", "8d", 0.0314, 0.1269, 0.5306], ["S", "4c", 0.2655, 0.25, 0.4693], ["S", "4c", 0.3747, 0.25, 0.8349], ["S", "8d", 0.1332, 0.5504, 0.6209]], "relaxed_in": "r²SCAN", "starting_structure": "a measured one from the Crystallography Open Database"}, "ground_state": {"method": "r²SCAN", "program": "dft", "energy_above_hull_meV_per_atom": 0, "magnetic_order": "antiferromagnetic"}, "notes_on_the_results": {"notes": ["In this calculation it is an insulator. The moments on S1 (0.32 μB) and S2 (0.26 μB) count as induced, and not as spins. Induced moments are by Hirshfeld's partitioning.", "All of one atom's couplings add up to: Fe +253 meV. In such a sum each counts as positive where it favours this order. The model fades them out between 7 and 14 Å, and each sum is of the faded ones, though the chief couplings are given whole. In the model, parallel spins lie 193 meV per spin above this order, with the structure held.", "In the model this order is stable against every small turn, so no spiral, canting or other order lies lower.", "The response is on a k-mesh of 36 points, with a smearing of 0.05 eV.", "For Cr, Mn, Fe and Ni, r²SCAN's couplings are usually too strong (judging by Alaei et al., arXiv:2504.15764). Classical spins order too low, which partly hides that in the temperature.", "The remaining notes are on the crystal's structure and ground state.", "Without a U, the gap in r²SCAN of a compound with moments on an open d shell can be several times too narrow."]}, "run_times": {"this_property": ["r²SCAN single point (36 atoms, 16 k-points, spin-polarised, light settings): 15 s on 16 vCPUs (AMD EPYC).", "r²SCAN single point with exchange couplings (36 atoms, 36 k-points, spin-polarised): 25 min on 16 vCPUs (Intel Xeon).", "UppASD, classical Heisenberg Monte Carlo temperature scan with the model's ground state and spin waves (8 spins and 420 couplings per cell, supercells of some thousands of spins): 2.2 min on 2 vCPUs (AMD EPYC).", "Together these used 6.7 vCPU-hours."]}}